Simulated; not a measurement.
{"formula": "Ga2Se5", "space_group": "I4/m", "property": "Seebeck coefficient against doping and temperature", "of": {"carriers": "holes"}, "method": {"name": "Boltzmann equation at a constant relaxation time, on HSE06's bands with spin–orbit coupling, as our own script fitted them to its levels and r²SCAN's", "program": "The DFT code and BoltzTraP2 26.3.1", "known_error": "In our only tests with gaps over 1 eV in r²SCAN, on three oxides and TiCoSb, whose gaps reach 2.2 eV, it fell short of all 14 measured coefficients, typically by a third."}, "notes": ["BoltzTraP2 interpolated the bands from 615 k-points that symmetry leaves distinct, and misses further points near the edges by about 2 meV.", "Each mass is that of one parabolic band with as many holes and the same conductivity or Seebeck coefficient.", "The values without an axis are for grains of all orientations side by side.", "While one sign of carrier conducts, the coefficient depends on how the relaxation time changes with energy, and not on its length. The second set of values has scattering in proportion to the density of states, which in doped crystals missed measurements by more, nearly always falling short, and sometimes had the wrong sign.", "The highest power factor is sought among the dopings of 10¹⁷ to 10²¹ per cm³ that give the coefficient the carriers' own sign, and leave the Fermi level within 0.5 eV of the gap.", "Doping only moves the Fermi level in the static crystal's bands, which is crude at 10²¹ per cm³. Phonon drag and polarons are left out, and whether the crystal can be so doped or so heated isn't calculated.", "The remaining notes are on the crystal's structure and ground state.", "The gap in r²SCAN+rVV10 is typically 20 to 30% too narrow, by our tests."], "caution": "The crystal's structure or ground state is in some doubt; see the notes after the results.", "values": {"net_doping_per_cm3": [1e+18, 1e+19, 1e+20, 1e+21], "seebeck_coefficient_microvolt_per_K": {"300 K": [663, 465, 271, 92], "600 K": [731, 532, 334, 138], "900 K": [761, 562, 364, 165]}, "seebeck_coefficient_with_scattering_by_density_of_states_microvolt_per_K": {"300 K": [589, 393, 216, 78], "600 K": [695, 497, 302, 116], "900 K": [733, 535, 337, 141]}, "seebeck_coefficient_by_axis_microvolt_per_K": {"a": {"300 K": [663, 465, 271, 92], "600 K": [730, 532, 334, 137], "900 K": [759, 561, 362, 162]}, "c": {"300 K": [665, 467, 271, 93], "600 K": [736, 537, 339, 147], "900 K": [780, 581, 383, 191]}}, "conductivity_over_relaxation_time_1e18_per_ohm_m_s": {"300 K": [0.041, 0.41, 4.1, 39], "600 K": [0.038, 0.38, 3.7, 35], "900 K": [0.033, 0.33, 3.3, 30]}, "conductivity_over_relaxation_time_by_axis_1e18_per_ohm_m_s": {"a": {"300 K": [0.057, 0.57, 5.6, 54], "600 K": [0.052, 0.52, 5.2, 48], "900 K": [0.045, 0.45, 4.5, 41]}, "c": {"300 K": [0.0097, 0.097, 0.96, 9.1], "600 K": [0.0089, 0.089, 0.89, 8.4], "900 K": [0.0083, 0.083, 0.82, 7.9]}}, "fermi_level_below_the_valence_band_top_eV": {"300 K": [-0.13, -0.07, 0.0, 0.1], "600 K": [-0.32, -0.2, -0.07, 0.08], "900 K": [-0.52, -0.34, -0.16, 0.04]}, "conductivity_mass_in_electron_masses": {"300 K": [0.68, 0.68, 0.69, 0.73], "600 K": [0.75, 0.75, 0.75, 0.8], "900 K": [0.85, 0.85, 0.86, 0.93]}, "seebeck_mass_in_electron_masses": {"300 K": [3.7, 3.7, 3.7, 3.3], "600 K": [3.1, 3.1, 3.1, 2.7], "900 K": [2.6, 2.6, 2.6, 2.3]}, "highest_power_factor_over_relaxation_time_1e10_W_per_m_K2_s": {"300 K": 41, "600 K": 71, "900 K": 84}, "doping_at_that_power_factor_per_cm3": {"300 K": 4e+20, "600 K": 6e+20, "900 K": 8e+20}, "seebeck_coefficient_at_that_power_factor_microvolt_per_K": {"300 K": 158, "600 K": 177, "900 K": 188}, "gap_of_these_bands_eV": 2.26}, "structure": {"cell": {"a": 7.283, "c": 6.425}, "sites": [["Ga", "4d", 0, 0.5, 0.25], ["Se", "2a", 0, 0, 0], ["Se", "8h", 0.1752, 0.3214, 0]], "relaxed_in": "r²SCAN+rVV10", "starting_structure": "a calculated one from the Alexandria database"}, "ground_state": {"method": "r²SCAN+rVV10", "program": "dft", "energy_above_hull_meV_per_atom": 39, "magnetic_order": "none"}, "notes_on_the_results": {"notes": ["The bands are r²SCAN's, corrected by a fit to HSE06's own levels at 36 k-points. Near the edges the fit misses a point that is left out of it by about 8 meV, on average.", "The bands have a gap of 2.26 eV, against a gap of 1.87 eV in r²SCAN with spin–orbit coupling.", "Within 0.3 eV of their top, the valence bands have maxima at the zone-boundary point k = (0.5, 0.5, 0) (2 valleys), at a point near k = (0.3, 0.18, 0.14) (8 valleys, 0.02 eV lower) and at a point near k = (0.18, 0.15, 0) (4 valleys, 0.28 eV lower). Here k is in the reciprocal axes of the conventional cell. Valleys with a barrier of under 15 meV between them count as one.", "The remaining notes are on the crystal's structure and ground state.", "Another structure of this formula, one from OQMD in space group C2/m, lies 6 meV per atom below the crystal."]}, "run_times": {"this_property": ["r²SCAN single point, 2 runs (7 atoms): 9 s (4×4×4 k-mesh) and 10 s (6×6×6 k-mesh) on 4 vCPUs (AMD EPYC).", "r²SCAN single point with band energies, 3 runs (7 atoms, 4×4×4 k-mesh): from 10 s (bands at 44 k-points) to 13 s (bands at 43 k-points) on 4 vCPUs (AMD EPYC), summing to 34 s.", "r²SCAN+SOC single point with band energies, 8 runs (7 atoms, 4×4×4 k-mesh): from 8 s (bands at 36 k-points) to 54 s (bands at 128 k-points) on 16 vCPUs (AMD EPYC), summing to 2.6 min.", "r²SCAN+SOC single point with band energies (7 atoms, 4×4×4 k-mesh, bands at 6 k-points): 11 s on 4 vCPUs (AMD EPYC).", "Gaussian-process model of a hybrid's correction to the bands, 3 runs: 2 s each on 4 vCPUs (Intel Xeon), summing to 6 s.", "HSE06+SOC single point with band energies, 2 runs (7 atoms, 3×3×3 k-mesh, light settings): 48 s (bands at 12 k-points) and 61 s (bands at 18 k-points) on 16 vCPUs (AMD EPYC).", "BoltzTraP2, band interpolation and Boltzmann transport (7 atoms, 7 bands, 615 irreducible k-points): 15 s on 4 vCPUs (Intel Xeon).", "BoltzTraP2, band interpolation and search for valleys (7 atoms, 7 bands, 615 irreducible k-points): 14 s on 4 vCPUs (Intel Xeon).", "Together these used 78 vCPU-minutes."]}}